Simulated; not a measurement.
{"formula": "CaZrS3", "space_group": "Pnma", "property": "point defect", "of": {"defect": "Cl on S's site", "site": ["S", "4c", 0.4648, 0.25, 0.6253]}, "method": {"name": "HSE06 supercell at one k-point, with the atoms held where r²SCAN left them after a search in PBEsol, and corrected for its size", "program": "VASP 6.6.1, with our DFT code for the band gap and the permittivities, and pydefect 0.10.1 for the correction"}, "notes": ["Charges from +1 to −1 were calculated, in a supercell of 60 atoms whose images lie 9.6 Å apart. There, at one mean-value k-point, away from Γ, VASP relaxed eleven defect structures with PBEsol, and then, with r²SCAN, the best at each charge that the defect held. A relaxation stops, often at its first step in the second functional, once it is predicted to gain under 4 meV more in the first or 8 meV in the second, and that gain is counted. One that runs out of steps may have up to 50 meV left. The size correction (after Kumagai and Oba) uses a static permittivity of 45 to 46 by axis. Of two sites it is on the one that is lowest at a charge of +1, by 0.13 eV in PBEsol. Its other charges were started only there, and on another site its levels may differ.", "Only the nearest neighbours are listed, so longer bonds may be left out.", "A shallow level's depth isn't the hybrid's own, since the model takes its mass and permittivity from the study in r²SCAN.", "The remaining notes are on the crystal's structure and ground state.", "The gap in r²SCAN is typically 20 to 30% too narrow, by our tests."], "caution": "Some of these results are doubtful; see the notes after them.", "values": {"host_band_gap_eV": 2.03, "stable_charges": [1, 0], "transition_levels": [{"charges": "+1/0", "above_valence_band_eV": 2.03, "below_conduction_band_eV": 0.0, "kind": "shallow donor"}]}, "structure": {"cell": {"a": 7.056, "b": 9.623, "c": 6.556}, "sites": [["Ca", "4c", 0.0921, 0.25, 0.4671], ["Zr", "4a", 0, 0, 0], ["S", "4c", 0.4648, 0.25, 0.6253], ["S", "8d", 0.1904, 0.5635, 0.683]], "relaxed_in": "r²SCAN", "starting_structure": "a calculated one from the Materials Project"}, "ground_state": {"method": "r²SCAN", "program": "our DFT code", "energy_above_hull_meV_per_atom": 29, "magnetic_order": "none"}, "notes_on_the_results": {"notes": ["VASP then ran HSE06 on two of the defect's structures and on the perfect cell, with the atoms held. Those are the states that were stable in r²SCAN or might become so, and the hybrid hasn't tested any other charge. The valence-band top is the perfect cell's highest level, moved by r²SCAN's step from its k-point to the true top, and the gap of 2.0 eV is HSE06's by our DFT code.", "As the Fermi level rises through the gap, the defect's charge goes from +1 to 0. (+1/0) is shallow: no deeper state of its electron was found, and a hydrogen-like model with a calculated band mass of 0.53 free-electron masses binds it by under 0.01 eV. No negative state was found to be stable in the gap.", "Counting from the valence-band top, the study from r²SCAN's energies, in the same gap, has (+1/0) shallow, under 0.01 eV from the conduction-band bottom by a hydrogen-like model.", "At a charge of +1, it has 2 Zr at 2.76 Å and 2 Ca at 2.87 Å, where S had 2 Zr at 2.55 Å and 2 Ca at 2.82 Å.", "In HSE06 some of the charge is in a band at a charge of 0, so that state is left out.", "At a charge of −1 the extra electrons spread widely from each of the search's usual starting structures that settled in PBEsol, whose conduction band lies too low. So four distorted starting structures were relaxed again at a k-point where that band lies 0.21 eV higher. None gave a settled structure with those electrons localised in the gap. A DX centre isn't ruled out.", "These further numbers aren't settled. A state at a charge of 0 isn't counted, since some of the charge is in a band. If it is counted, then by HSE06's own states, at +1 and 0, (+1/0) lies 0.23 eV inside the conduction band. The energy of so spread an electron depends on the cell. At its one k-point, the perfect crystal's lowest empty level lies 0.38 eV above the conduction-band bottom, and the electron gains up to 0.10 eV by exchange with itself."], "on_the_method": {"known_error": "Twenty donors' levels were 0.13 eV from measured ones on average, but the eight deeper than 0.1 eV were 0.3 off and the worst 1.2."}}, "run_times": {"this_property": ["Our DFT code, r²SCAN single point (20 atoms, 24 k-points): 12 s on 4 vCPUs (AMD EPYC).", "Our DFT code, HSE06 single point with band energies (20 atoms, 24 k-points, bands at 5 k-points): 3.0 min on 16 vCPUs (AMD EPYC).", "Our DFT code, r²SCAN single point with band energies (20 atoms, 54 k-points, bands at 4 k-points): 20 s on 4 vCPUs (AMD EPYC).", "Our DFT code, r²SCAN DFPT Γ-point phonons, permittivity and Born charges with their ground state (20 atoms, 36 k-points, 210-point k-mesh for the density and further k-points of its own for the field's response): 2.6 min on 16 vCPUs (AMD EPYC).", "pydefect, finite-size charge corrections, 12 runs: 2 s each on 4 vCPUs, summing to 24 s.", "Its runs, timed or not, include those on the perfect crystal, and the semilocal search for the defect's structures."]}}